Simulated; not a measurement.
{"material": "amorphous SiO₂/largely crystalline HfO₂ with an oxide layer of 50% Al and 50% Ge", "family": "dipole layers between amorphous silica and largely crystalline hafnia", "design": {"dopant": "Ge", "codopant": "Al", "share": 50}, "added_cations_1e14_per_cm2": {"Al": 3.63, "Ge": 3.63}, "method": "Learned potentials made this structure. NEP89 quenched the two films, and PET-MAD relaxed them, and then, with every mass set to 25 u, melted the middle of the stack at 5000 K, held it at 3200 K for 4.5 ps, cooled it to 1400 K in 9 ps and then to 100 K, and relaxed it. r²SCAN at 500 eV (PAW, Γ point, dipole correction) then relaxed it for up to 12 steps, towards 0.12 eV/Å. Atoms tagged 0 stayed where the potentials put them, and those tagged 2 moved as one body. The undoped stacks' and crystalline oxides' values were calculated beforehand in the DFT code, with the same PAW files. A threshold shift is the vacuum step of a blank, which is the same stack with a layer of HfO₂, less this stack's.", "check_against_measurements": "This method missed its check: for six elements, differences between mean shifts were 0.32 V off, where 0.25 was allowed and predicting no change gives 0.44. That supports a large change's direction, and not its size. The other quantities are unchecked. Measured with Al alone, in other stacks: +40 mV for each 10¹⁴/cm² (Suarez-Segovia et al., IEEE Electron Device Letters), and +0.12 V for 0.56 nm of its oxide (Zheng et al., IEEE Transactions on Electron Devices, 2022). No measured shift was compared for Ge.", "limits": "There is no silicon channel, gate metal or fixed charge, and the layer was put at the interface by hand. The potentials have no explicit long-range electrostatics. PET-MAD's energies favour large dipoles more than r²SCAN's do, so it probably exaggerates differences between layers. The slab's free faces can set its gap. The melt's height is fixed by an assumed volume for each oxide, which the added thickness mostly repeats.", "note": "This is one small glass. Its step scatters from glass to glass by 0.6 to 1.2 V, depending on the layer, so only the mean of many is a prediction. A state's shares are as the DFT code divides it among the atoms, and another division would give other shares.", "zero_of_the_shifts": "The blank only adds HfO₂ to HfO₂, which should shift nothing, yet its vacuum step lies 0.26 ± 0.05 V from that of the stack with no layer, for an unknown cause. So the zero of these shifts is unsure by about that much, and those from the blank were mostly more negative than the measured ones.", "threshold_shift_of_all_cells_V": {"mean": 0.237, "standard_error": 0.084, "cells": 124, "mean_from_the_stack_with_no_layer": 0.502}, "r2SCAN": {"vacuum_step_hafnia_less_silica_eV": -2.896, "slab_gap_eV": 3.16, "highest_filled_state_shares": {"Si": 0.04, "O": 0.96, "Hf": 0.0, "Al": 0.0, "Ge": 0.0}, "lowest_empty_state_shares": {"Si": 0.0, "O": 0.38, "Hf": 0.6, "Al": 0.01, "Ge": 0.01}, "threshold_shift_V": 1.416, "largest_force_left_eV_per_angstrom": 0.115, "dopants": {"Al": {"effective_coordination_number": 4.19, "oxygen_bond_angstrom": 1.8, "share_of_its_oxygens_on_Si": 0.29, "share_of_its_oxygens_on_Hf": 0.65}, "Ge": {"effective_coordination_number": 3.93, "oxygen_bond_angstrom": 1.749, "share_of_its_oxygens_on_Si": 0.27, "share_of_its_oxygens_on_Hf": 0.6}}, "Si_O_Si_bridges": 42, "oxygens_on_one_Si": 12, "O_O_bonds": 0}, "structure_from_the_learned_potentials": {"cell_angstrom": [10.5, 10.5, 29.0], "elements": "Si O Si O O O O O O Si O O Si O O O Si O O O Si O O O Si O O O O O Si O Si Si Si Si Si Si O O O O O Si Si O O O Si O O Si O Si Si O O Si O Si O O O O Si O O O O O Si O O Hf O O O O O O O O Hf Hf O Hf O O Hf O O O O O O O O O Hf Hf Hf Hf Hf Hf Hf O Hf O O O O O Hf Hf Hf Hf O O O Hf O O O Hf O O O Hf O O O O O Hf Hf O O O O Hf O Hf O O O Al Al O O O O Ge O O Ge O Al Ge Al O Ge O O O O O", "tags": "0010100110000100011111110000010100001110001101101101011001100100011011102112212211121121212121122212121112211112112122112222112222121221121212211111111111111111111111", "positions_angstrom": [[4.132, 8.754, 5.989], [2.688, 8.373, 5.287], [7.335, 0.844, 13.639], [7.721, 10.191, 6.35], [5.982, 0.057, 13.642], [3.812, 10.216, 6.597], [1.936, 1.716, 6.107], [3.465, 3.547, 9.887], [2.146, 9.376, 11.065], [5.612, 3.394, 6.701], [0.353, 2.418, 8.197], [10.269, 0.332, 6.703], [8.254, 7.881, 8.524], [9.394, 2.648, 10.372], [8.756, 3.938, 7.959], [3.432, 5.638, 8.407], [9.342, 2.672, 8.791], [10.086, 2.539, 12.953], [10.095, 4.875, 14.522], [4.935, 1.772, 10.263], [3.21, 8.191, 11.391], [5.955, 4.382, 10.816], [2.696, 1.868, 15.996], [1.272, 6.32, 9.862], [0.407, 1.832, 6.659], [3.043, 1.366, 8.377], [9.001, 9.326, 8.507], [4.945, 4.82, 6.278], [0.233, 7.231, 5.608], [0.365, 10.452, 12.576], [9.237, 6.753, 6.047], [3.601, 7.661, 9.915], [8.638, 3.799, 6.332], [2.546, 6.866, 9.032], [3.883, 5.871, 6.852], [1.753, 7.31, 6.134], [1.003, 6.274, 11.45], [2.664, 3.511, 15.508], [2.241, 1.402, 11.062], [9.83, 2.774, 5.832], [2.514, 5.866, 5.957], [5.71, 3.415, 8.305], [8.627, 8.844, 12.315], [9.726, 9.551, 13.296], [7.04, 8.724, 6.131], [2.243, 7.064, 12.15], [10.005, 6.816, 11.746], [8.46, 1.379, 8.313], [5.117, 3.383, 9.834], [7.773, 1.528, 12.236], [4.424, 7.41, 6.877], [8.496, 7.377, 11.594], [5.634, 8.903, 5.327], [6.839, 4.883, 12.113], [8.876, 2.674, 11.884], [9.16, 6.843, 7.67], [8.917, 5.226, 5.619], [3.286, 1.899, 9.918], [8.059, 7.455, 10.039], [3.354, 1.25, 6.808], [6.888, 8.104, 7.653], [0.986, 4.725, 11.901], [7.098, 3.296, 6.036], [4.581, 2.198, 6.297], [8.854, 0.055, 7.463], [8.72, 0.074, 14.231], [2.026, 3.414, 14.051], [1.863, 7.658, 7.754], [7.298, 6.446, 12.198], [6.129, 4.399, 13.482], [1.951, 0.117, 12.077], [8.114, 7.74, 5.384], [9.164, 1.568, 23.659], [6.068, 3.594, 15.243], [4.378, 9.975, 15.668], [6.355, 1.566, 23.709], [9.165, 5.071, 23.656], [8.025, 8.595, 19.959], [1.425, 3.317, 21.897], [3.92, 8.567, 23.66], [3.048, 8.804, 19.929], [7.978, 5.226, 19.837], [9.023, 1.28, 16.195], [10.459, 10.315, 23.285], [0.688, 0.1, 18.915], [4.186, 3.18, 19.622], [3.915, 1.573, 23.655], [9.915, 5.147, 17.665], [7.792, 1.568, 22.186], [6.84, 4.824, 16.467], [3.956, 6.816, 21.7], [2.733, 1.536, 20.169], [9.171, 8.569, 23.659], [7.705, 7.097, 17.897], [4.537, 8.674, 12.092], [3.912, 5.071, 23.66], [6.354, 5.066, 23.71], [3.95, 3.324, 21.7], [6.498, 5.305, 18.332], [5.209, 6.818, 23.286], [9.389, 10.143, 19.609], [2.544, 5.069, 22.184], [9.077, 3.481, 19.47], [9.483, 6.776, 19.205], [3.787, 6.745, 19.446], [6.675, 3.318, 21.896], [10.462, 6.818, 23.281], [1.699, 4.518, 16.424], [6.267, 3.371, 19.078], [8.271, 2.612, 17.655], [0.066, 8.39, 19.93], [9.201, 3.316, 21.702], [1.427, 4.683, 18.625], [1.522, 8.707, 18.477], [7.792, 5.068, 22.185], [6.75, 1.37, 18.502], [9.204, 10.316, 21.702], [1.105, 5.068, 23.707], [8.269, 4.142, 12.047], [1.365, 1.576, 17.71], [1.105, 1.567, 23.713], [6.361, 8.569, 23.711], [6.678, 10.317, 21.893], [5.204, 3.318, 23.283], [5.939, 9.831, 18.48], [0.357, 2.814, 18.937], [6.68, 6.819, 21.899], [5.212, 10.316, 23.284], [1.428, 10.318, 21.897], [3.955, 10.314, 21.703], [1.868, 6.703, 18.58], [9.205, 6.819, 21.699], [1.974, 8.612, 16.406], [2.547, 8.569, 22.186], [2.541, 1.568, 22.186], [5.775, 7.078, 19.513], [2.81, 4.941, 20.137], [1.431, 6.82, 21.892], [4.175, 3.962, 15.534], [10.455, 3.316, 23.286], [4.543, 5.071, 18.525], [7.796, 8.568, 22.187], [1.111, 8.566, 23.709], [3.124, 0.211, 17.991], [10.484, 2.629, 16.296], [10.397, 4.427, 16.14], [4.473, 9.556, 13.602], [10.481, 5.134, 19.987], [7.423, 1.991, 14.881], [2.976, 0.038, 13.315], [10.308, 8.535, 14.388], [0.518, 3.962, 13.359], [0.207, 0.156, 16.333], [5.111, 1.306, 19.692], [6.719, 8.326, 18.722], [4.168, 7.899, 14.468], [0.265, 8.892, 15.983], [4.064, 0.864, 16.608], [3.778, 0.096, 19.844], [4.207, 7.687, 17.566], [3.697, 8.295, 16.037], [10.23, 8.131, 17.51], [2.764, 3.082, 18.211], [5.502, 1.819, 16.822], [8.394, 0.096, 17.811], [8.25, 1.506, 20.038]]}, "structure_after_r2SCAN": {"cell_angstrom": [10.5, 10.5, 29.0], "elements": "Si O Si O O O O O O Si O O Si O O O Si O O O Si O O O Si O O O O O Si O Si Si Si Si Si Si O O O O O Si Si O O O Si O O Si O Si Si O O Si O Si O O O O Si O O O O O Si O O Hf O O O O O O O O Hf Hf O Hf O O Hf O O O O O O O O O Hf Hf Hf Hf Hf Hf Hf O Hf O O O O O Hf Hf Hf Hf O O O Hf O O O Hf O O O Hf O O O O O Hf Hf O O O O Hf O Hf O O O Al Al O O O O Ge O O Ge O Al Ge Al O Ge O O O O O", "tags": "0010100110000100011111110000010100001110001101101101011001100100011011102112212211121121212121122212121112211112112122112222112222121221121212211111111111111111111111", "positions_angstrom": [[4.132, 8.754, 5.989], [2.688, 8.373, 5.287], [7.254, 0.964, 13.662], [7.721, 10.191, 6.35], [5.917, 0.15, 13.679], [3.812, 10.216, 6.597], [1.936, 1.716, 6.107], [3.434, 3.569, 9.863], [2.053, 9.375, 11.126], [5.612, 3.394, 6.701], [0.353, 2.418, 8.197], [10.269, 0.332, 6.703], [8.254, 7.881, 8.524], [9.369, 2.65, 10.383], [8.756, 3.938, 7.959], [3.432, 5.638, 8.407], [9.342, 2.672, 8.791], [9.98, 2.63, 13.0], [9.965, 5.002, 14.527], [4.914, 1.819, 10.283], [3.152, 8.209, 11.414], [5.894, 4.454, 10.802], [2.591, 2.1, 16.044], [1.256, 6.34, 9.861], [0.407, 1.832, 6.659], [3.043, 1.366, 8.377], [9.001, 9.326, 8.507], [4.945, 4.82, 6.278], [0.233, 7.231, 5.608], [0.292, 10.557, 12.574], [9.237, 6.753, 6.047], [3.559, 7.691, 9.94], [8.638, 3.799, 6.332], [2.546, 6.866, 9.032], [3.883, 5.871, 6.852], [1.753, 7.31, 6.134], [0.956, 6.321, 11.436], [2.568, 3.728, 15.512], [2.214, 1.417, 11.028], [9.83, 2.774, 5.832], [2.514, 5.866, 5.957], [5.71, 3.415, 8.305], [8.573, 8.929, 12.331], [9.65, 9.672, 13.304], [7.04, 8.724, 6.131], [2.215, 7.056, 12.163], [9.986, 6.922, 11.765], [8.46, 1.379, 8.313], [5.086, 3.419, 9.815], [7.685, 1.623, 12.251], [4.424, 7.41, 6.877], [8.469, 7.456, 11.6], [5.634, 8.903, 5.327], [6.79, 4.975, 12.076], [8.808, 2.74, 11.874], [9.16, 6.843, 7.67], [8.917, 5.226, 5.619], [3.275, 1.922, 9.899], [8.05, 7.478, 10.048], [3.354, 1.25, 6.808], [6.888, 8.104, 7.653], [0.868, 4.771, 11.885], [7.098, 3.296, 6.036], [4.581, 2.198, 6.297], [8.854, 0.055, 7.463], [8.644, 0.212, 14.246], [1.902, 3.594, 14.076], [1.863, 7.658, 7.754], [7.269, 6.528, 12.214], [6.09, 4.514, 13.466], [1.885, 0.173, 12.064], [8.114, 7.74, 5.384], [9.106, 1.845, 23.704], [5.987, 3.783, 15.239], [4.288, 10.209, 15.719], [6.297, 1.843, 23.755], [9.107, 5.347, 23.702], [7.946, 8.856, 19.997], [1.367, 3.594, 21.943], [3.862, 8.844, 23.706], [2.963, 9.09, 19.996], [7.901, 5.48, 19.847], [8.938, 1.496, 16.21], [10.401, 10.592, 23.331], [0.598, 0.366, 18.962], [4.1, 3.456, 19.659], [3.857, 1.85, 23.7], [9.86, 5.418, 17.665], [7.734, 1.845, 22.232], [6.708, 5.038, 16.476], [3.898, 7.093, 21.746], [2.653, 1.806, 20.212], [9.113, 8.846, 23.705], [7.616, 7.359, 17.918], [4.461, 8.721, 12.127], [3.854, 5.348, 23.706], [6.296, 5.343, 23.756], [3.892, 3.601, 21.746], [6.412, 5.558, 18.332], [5.151, 7.094, 23.331], [9.307, 10.405, 19.644], [2.486, 5.345, 22.23], [9.007, 3.738, 19.502], [9.412, 7.041, 19.19], [3.712, 7.012, 19.495], [6.617, 3.594, 21.942], [10.404, 7.094, 23.327], [1.612, 4.733, 16.44], [6.165, 3.643, 19.111], [8.19, 2.873, 17.698], [-0.013, 8.653, 19.955], [9.143, 3.593, 21.748], [1.357, 4.959, 18.636], [1.456, 8.97, 18.516], [7.734, 5.345, 22.231], [6.657, 1.644, 18.533], [9.146, 10.593, 21.747], [1.048, 5.345, 23.753], [8.211, 4.216, 12.003], [1.274, 1.834, 17.762], [1.047, 1.843, 23.759], [6.303, 8.846, 23.757], [6.62, 10.593, 21.939], [5.146, 3.595, 23.329], [5.872, 10.103, 18.56], [0.28, 3.095, 18.969], [6.622, 7.096, 21.945], [5.154, 10.593, 23.33], [1.37, 10.595, 21.943], [3.897, 10.591, 21.748], [1.799, 6.968, 18.628], [9.147, 7.096, 21.745], [1.882, 8.874, 16.45], [2.489, 8.846, 22.232], [2.483, 1.845, 22.232], [5.696, 7.343, 19.546], [2.733, 5.199, 20.176], [1.373, 7.096, 21.937], [4.091, 4.145, 15.501], [10.397, 3.593, 23.332], [4.456, 5.352, 18.556], [7.739, 8.845, 22.233], [1.054, 8.843, 23.754], [3.043, 0.476, 18.049], [10.387, 2.85, 16.356], [10.305, 4.642, 16.158], [4.403, 9.668, 13.586], [10.404, 5.409, 19.995], [7.314, 2.132, 14.898], [2.906, 0.133, 13.314], [10.23, 8.701, 14.437], [0.381, 4.08, 13.366], [0.108, 0.382, 16.377], [5.032, 1.581, 19.741], [6.645, 8.59, 18.76], [4.103, 8.076, 14.554], [0.172, 9.123, 16.015], [3.966, 1.101, 16.641], [3.705, 0.372, 19.885], [4.079, 7.999, 17.656], [3.607, 8.553, 16.09], [10.152, 8.386, 17.556], [2.693, 3.347, 18.241], [5.411, 2.053, 16.852], [8.309, 0.361, 17.854], [8.166, 1.772, 20.086]]}, "run_times": ["melt and quench of 2 cells with the learned potential PET-MAD, 64 runs (166 atoms): 2,075 to 5,449 s each on 4 vCPUs (AMD EPYC, Intel Xeon).", "r²SCAN relaxation, 128 runs (166 atoms): 101 to 726 s each on 16 vCPUs (AMD EPYC, Intel Xeon).", "HSE06 single point, 4 runs (166 atoms): 355 to 490 s each on 16 vCPUs (AMD EPYC)."]}